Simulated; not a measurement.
{"formula": "NiO", "space_group": "Fm-3m", "property": "the elastic constants, and the bulk, shear and Young's moduli", "method": {"name": "small strains, starting from the crystal as relaxed in revTPSS", "program": "VASP 6.6.1", "run_in": "revTPSS", "as_run": ["VASP strained the relaxed crystal, in revTPSS."], "in_general": "The cell is strained slightly along each independent direction, its atoms are relaxed, and the elastic constants are read from the stresses, in the ground state's own method and magnetic order. The moduli are Hill's means for a dense polycrystal at 0 K. They say how a perfect crystal gives at first, and nothing of when it yields or breaks. Our DFT code, VASP or ABINIT gives the forces and stresses, and our own scripts fit the constants to them. Outside our DFT code they also relax the atoms, and they correct VASP's stress for its cutoff."}, "notes": ["VASP strained the relaxed crystal, in revTPSS."], "caution": "Some of these results are doubtful; see the notes after them.", "structure": {"cell": {"a": 4.156}, "sites": [["Ni", "4a", 0, 0, 0], ["O", "4b", 0.5, 0.5, 0.5]], "relaxed_in": "revTPSS", "starting_structure": "a measured one from the Crystallography Open Database"}, "values": {"bulk_modulus_in_GPa": null, "shear_modulus_in_GPa": null, "Young's_modulus_in_GPa": null}, "notes_on_the_results": {"notes": ["Stiffness: no reliable result. A strained cell lies 1.1 meV per atom higher than it would if its stress were linear in the strain, so the stresses give no reliable elastic constants. That can happen where a strain lets an open shell's orbitals or spins settle into another state, or where the crystal is near an instability.", "A linear fit to the stresses all the same gives, in GPa, C₁₁ = 408, C₁₂ = 121, C₄₄ = 53.2 (atoms relaxed under strains of about 1%, averaged over magnetic domains). Hill's mean of those gives a bulk modulus of 217 GPa and a shear modulus of 80.1 GPa. These numbers may be far off, and don't count as results."]}, "run_times": {"this_calculation": ["The learned potential PET-OMat, finite-difference Hessian to precondition DFT's relaxation, 5 runs (4 atoms): 1 to 2 s each on 4 vCPUs (AMD EPYC), summing to 7 s.", "VASP, revTPSS relaxation in a fixed cell for the elastic constants, 5 runs (4 atoms, 500 k-points, spin-polarised, 1 step): 69 s to 1.8 min each on 16 vCPUs, summing to 8.2 min.", "Together these used 2.2 vCPU-hours."]}}